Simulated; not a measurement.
{"formula": "AgF2", "space_group": "Pbcn", "property": "Bader charges", "method": {"name": "r²SCAN+rVV10, with Bader's analysis of the density", "program": "our DFT code", "known_error": "In our tests on over 100 crystals, our DFT code's and VASP's mean charges of an element differed by 0.01 e in the median, and by about 0.3 e at most, in perchlorates, where our DFT code's match a calculation with all the electrons."}, "notes": ["A Bader charge is not an oxidation state: in a salt it's usually smaller, and in an alloy it also counts how the atoms share the space.", "Our own script averages the atoms' charges, and gives any maximum of the density on a bond between two like atoms of a non-metal or metalloid to those atoms.", "The remaining notes are on the crystal's structure and ground state.", "Without a U, the gap in r²SCAN+rVV10 of a compound with moments on an open d shell can be several times too narrow.", "r²SCAN+rVV10 can choose the wrong magnetic order, or give one to a crystal that really has none."], "caution": "The crystal's structure or ground state is in some doubt; see the notes after the results.", "structure": {"cell": {"a": 5.451, "b": 9.987, "c": 5.693}, "sites": [["Ag", "8d", 0.1975, 0.1299, 0.0451], ["F", "4c", 0, 0.2737, 0.25], ["F", "4c", 0, 0.7997, 0.25], ["F", "8d", 0.2145, 0.4533, 0.8704]], "relaxed_in": "r²SCAN+rVV10", "starting_structure": "a calculated one from the Materials Cloud three-dimensional crystals database, as copied in the data set Massive Atomic Diversity"}, "values": {"mean_charges_e": {"Ag": 1.27, "F": -0.63}, "mean_basin_volumes_Å3": {"Ag": 14.4, "F": 12.2}}, "ground_state": {"method": "r²SCAN+rVV10", "program": "our DFT code", "energy_above_hull_meV_per_atom": 47, "magnetic_order": "antiferromagnetic"}, "notes_on_the_results": {"notes": ["The remaining notes are on the crystal's structure and ground state.", "The crystal's relaxation moved far from the starting structure.", "The crystal lies 47 meV per atom above another structure of this formula, a measured one (COD 1509321) in space group Pbca."]}, "run_times": {"this_property": ["Our DFT code, r²SCAN+rVV10 single point with Bader charges (24 atoms, 144 k-points, spin-polarised): 45 s on 16 vCPUs (AMD EPYC)."]}}